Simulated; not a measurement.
{"property": "capture of carriers at a defect's level", "host": "wurtzite ZnO", "formula": "ZnO", "space_group": "P6_3mc", "defect": "Mg on a site of Zn next to a vacancy of O", "symbol": "Mg_Zn–v_O", "level": "(+2/+1)", "series": ["Capture at the levels of Mg_Zn–v_O in wurtzite ZnO", "Capture at the (+2/+1) level of Mg_Zn in wurtzite ZnO, alone and with a neighbouring defect", "Capture at the (+2/+1) level of v_O in wurtzite ZnO, alone and with a neighbouring defect"], "method": "Every value is calculated by DFT, and not measured, in our plane-wave PAW DFT code. Each is under its method's name: the screened hybrid HSE06; DD-r²SCAN, which is r²SCAN with a share of 1/ε∞ = 0.229 of unscreened exact exchange; the middle-range hybrid HISS; or plain r²SCAN, whose gap is too narrow. The cell has 140 sites, on r²SCAN's lattice, with one mean-value k-point and smooth cutoffs centred on 510 eV (HSE06 and HISS) and 540 eV (DD-r²SCAN and r²SCAN). Each charge's start came from a search of many sites, shapes and spins in r²SCAN and HSE06, on an earlier build. HSE06 relaxed those starts. To find two states that a downhill path joins, one charge's structure is then given the other charge and relaxed. Each method relaxed both states at those spins, and followed each along the line through the minima, with closed shells kept unpolarised. Lower electronic states were searched for at both minima's structures, and not at the other points. The points take a looser SCF tolerance than the default, which moved a test's energy by under 0.2 meV. Where the carrier leaves its orbital on the defect, the difference of the two curves is extended as a straight line. Levels have Kumagai and Oba's correction (Phys. Rev. B 89, 195205), and count from that method's own band edges. The ions beyond the cell are added, as a second vibration that a point charge displaces, to the relaxation energies, Huang–Rhys factors, light, barriers and cross-sections. Cross-sections follow Alkauskas, Yan and Van de Walle (Phys. Rev. B 90, 075202), on each method's anharmonic curves. All take HSE06's electron–phonon coupling with the bands within 26 meV of the edge, uncorrected for the cell's charge, and a point charge's Sommerfeld factor at HSE06's harmonic mean mass. That analysis is by our own code. There is no spin–orbit coupling, dispersion term, vibrational entropy or narrowing of the gap by vibrations.", "lab_check": {"result": "This kind missed most of the marks that were set before it was compared with measurements. Only its levels passed. The figures are HSE06's, mostly for Si, Ge and GaN, and no gate oxide or silicon nitride was checked.", "levels": "Passed in HSE06 and DD-r²SCAN, and missed in the other two. 55 of 57 were found, and missed by 0.13 eV on average (10% of the gap), and by up to 0.67. DD-r²SCAN's missed by 0.13, HISS's by 0.18 and r²SCAN's by 0.28. Differences within a host missed by 0.14 eV, which is 90% of their mean size, though those over 0.2 eV had the right sign in 93% of pairs. The only three in oxides (Ga₂O₃ and ZnO) were all about 0.4 eV too shallow (34 to 71% of their depth). HSE06's gaps of GaN and AlN are 8% too narrow, and the other hybrids' 5 to 16% too wide. Oxides' gaps may be further off.", "relaxation_energies": "Missed. 20 were too large by 0.17 eV on average (53% of the measured mean), as an offset and not a factor, and the other hybrids' were larger still. In GaN about 0.07 eV of that comes from how the measured ones are defined. Changes within a host were good to 28%, and those over 0.1 eV had the right sign in 96% of pairs. Ten phonon energies were 37% too low, largely as they leave out the ions beyond the cell.", "light": "Missed. All 16 energies were too low, by 0.45 eV on average (17%; DD-r²SCAN's missed by 12% and HISS's by 11%) and by up to 1.3 in ZnO, though changes over 0.2 eV within a host all had the right sign. Ten widths in GaN were within 11% on average, but their order was unreliable.", "cross_sections": "Missed badly. 30 of 44 got a value. The 16 that release under three times their relaxation energy were off by a median factor of 10, and by up to 10⁵. The other 14 were off by a median factor of about 6,000, and by up to 10¹⁰ or more, nearly all too low, as were all 7 at attractive centres.", "barriers": "Missed. The cross-sections' own had a value for only 11, which missed by 0.02 eV on average, or as much as their size. Of the 16 classical barriers on the curves, 8 were under 0.1 eV, and the rest were 0.12 to 2.3 eV. So a high barrier or a small cross-section here doesn't show that the real capture is slow."}, "known_error": "A random sample, of 69 levels of 25 defects, was repeated in HSE06 in a cell about twice as large, at one k-point. In gaps over 2 eV the levels moved by 0.3% of the gap on average, the relaxation energies by 1.5% of their mean and the barriers by 5% of theirs. In narrower gaps those were 1.3%, 7% and 27%, the last mostly in a few cases. Cross-sections typically moved under twofold, but at worst by over 10⁵ (in Ge). By the later, fuller set of those repeats, about one in nine distances between the minima, and one in seven Huang–Rhys factors, moved by 10% or more. Searching 26 crossings in all coordinates changed their barriers by about 20% of their mean, and lowered 5 by over 0.1 eV. In a small cell, VASP's HSE06 repeated 172 sums of the two relaxation energies to 0.3% of their mean in the wider gaps, and to 0.5% in the narrower. In one more it ended in another electronic state, and was 55% higher. A barrier that rests on an extended curve is rough. Searching 61 defects again, with three times the random moves, found a lower state at 7 of their 183 stable charges (4%).", "definitions": "Q is the mass-weighted distance along the straight line from the higher charge's minimum (x = 0) to the lower's (x = 1). A charge's relaxation energy is its energy at the other's structure above its own minimum. Its phonon energy is from the cell's curvature along Q about that minimum, and its Huang–Rhys factor counts the phonons in its relaxation. A barrier on the curves is the least classical energy at which the two states meet, with the carrier at its band's edge. Tunnelling or a crossing off the line can make a real activation energy far lower, and a repulsive centre's field adds to it. Marcus's is (released − λ)²/4λ, for the mean relaxation energy λ, where the two are within twofold. A capture is inverted if it releases more than the final charge's relaxation energy. Light's energies are vertical ones, between the level and that band's edge. They're given where they lie in the gap and both charges keep the carrier on the defect, and don't show that it glows. A width is at half height, for a Gaussian. It takes one vibration along the line for all those in the cell, and so is narrower than they would give wherever soft and stiff ones both take part. A cross-section is for direct capture by many phonons alone, into one final structure, and is the coefficient over √(3kT/m), with the density-of-states mass. It leaves out capture through excited or hydrogen-like states, other vibrations, Auger capture and light, so a real one can be far larger. The carrier is taken to be in its band, though many oxides trap holes by themselves. A host's atom between the sites, with an empty site beside it, has sometimes just swung aside by about 1 Å, with its bonds whole. A small v is a vacancy.", "notes_with_values_in_HSE06_unless_they_name_another_method": ["Some of these results are doubtful; see the notes after them."], "band_gap_eV": {"HSE06": 2.54, "DD-r²SCAN": 3.35, "HISS": 3.46, "r²SCAN": 1.26}, "level_above_valence_band_eV": {"HSE06": 2.05, "DD-r²SCAN": 2.52, "HISS": 2.69, "r²SCAN": 1.11}, "distance_between_the_minima_u½Å": {"HSE06": 6.07, "DD-r²SCAN": 5.83, "HISS": 5.75, "r²SCAN": 6.5}, "longest_move_of_an_atom_Å": {"HSE06": 0.47, "DD-r²SCAN": 0.39, "HISS": 0.44, "r²SCAN": 0.5}, "part_of_each_relaxation_energy_from_ions_beyond_the_cell_eV": 0.21, "states": [{"charge": 2, "net_spin_μB": 0, "structure_in_HSE06": "One Mg lies 0.81 Å from a 4-fold site of Zn, with 4 O at 1.91 to 2.19 Å and 3 Zn at 2.74 Å. A 4-fold site of O is empty, 2.79 Å from the Mg.", "relaxation_energy_eV": {"HSE06": 1.35, "DD-r²SCAN": 1.29, "HISS": 1.44, "r²SCAN": 1.2}, "phonon_energy_meV": {"HSE06": 18, "DD-r²SCAN": 16, "HISS": 19, "r²SCAN": 17}, "Huang_Rhys_factor": {"HSE06": 67.0, "DD-r²SCAN": 71.0, "HISS": 69.0, "r²SCAN": 63.0}}, {"charge": 1, "net_spin_μB": 1, "structure_in_HSE06": "One Mg lies 0.34 Å from a 4-fold site of Zn, with 3 O at 1.91 Å. A 4-fold site of O is empty, 2.32 Å from the Mg.", "relaxation_is_a_rough_one_from_an_extended_curve_in": "HSE06, DD-r²SCAN, HISS and r²SCAN", "relaxation_energy_eV": {"HSE06": 1.03, "DD-r²SCAN": 1.07, "HISS": 1.17, "r²SCAN": 0.75}, "phonon_energy_meV": {"HSE06": 16, "DD-r²SCAN": 16, "HISS": 18, "r²SCAN": 14}, "Huang_Rhys_factor": {"HSE06": 54.0, "DD-r²SCAN": 56.0, "HISS": 58.0, "r²SCAN": 41.0}}], "electron_capture": {"reaction": "Mg_Zn–v_O(+2) + e⁻ → Mg_Zn–v_O(+1)", "centre": "attractive", "energy_released_eV": {"HSE06": 0.49, "DD-r²SCAN": 0.83, "HISS": 0.78, "r²SCAN": 0.15}, "barrier_rests_on_an_extended_curve_in": "HSE06, DD-r²SCAN, HISS and r²SCAN", "barrier_on_the_curves_eV": {"HSE06": 0.08, "DD-r²SCAN": 0.01, "HISS": 0.04}, "Marcus's_barrier_eV": {"HSE06": 0.1, "DD-r²SCAN": 0.03, "HISS": 0.05, "r²SCAN": 0.17}, "absorbed_light_that_frees_the_carrier_eV": {"HSE06": 1.84, "DD-r²SCAN": 2.12, "HISS": 2.22}, "doubts_on_the_cross_section": "A value over 1.7e-13 cm² passes what s-wave scattering allows at 300 K, so it only shows that the capture is very fast.", "direct_multiphonon_cross_section_at_300_K_cm²": {"HSE06": 6.4e-13, "HISS": 3.1e-12, "r²SCAN": 4.3e-14}, "its_range_among_the_hybrids_in_decades": 0.7, "in_HSE06": {"coupling_eV_per_u½Å": 0.15, "coupling_taken_at": "Mg_Zn–v_O(+1)", "Sommerfeld_factor_at_300_K": 18.0, "coefficient_at_300_K_cm³_per_s": 1.5e-05, "cross_section_cm²": {"150 K": 2.2e-13, "450 K": 8.6e-13}, "its_activation_energy_near_300_K_eV": 0.03}}, "hole_capture": {"reaction": "Mg_Zn–v_O(+1) + h⁺ → Mg_Zn–v_O(+2)", "centre": "repulsive", "energy_released_eV": {"HSE06": 2.05, "DD-r²SCAN": 2.52, "HISS": 2.69, "r²SCAN": 1.11}, "barrier_on_the_curves_eV": {"r²SCAN": 0.0}, "Marcus's_barrier_eV": {"HSE06": 0.16, "DD-r²SCAN": 0.38, "HISS": 0.36, "r²SCAN": 0.0}, "emitted_light_eV": {"HSE06": 0.71, "DD-r²SCAN": 1.23, "HISS": 1.24}, "its_width_at_0_K_eV": {"HSE06": 0.42, "DD-r²SCAN": 0.43, "HISS": 0.45}, "doubts_on_the_cross_section": "The coupling along the line is very weak, as it is where symmetry forbids it, so other vibrations, or a band just past the edge, may carry the capture.", "direct_multiphonon_cross_section_at_300_K_cm²": {"HSE06": 3.3e-23, "HISS": "under 1e-24"}, "in_HSE06": {"coupling_eV_per_u½Å": 0.0004, "coupling_taken_at": "Mg_Zn–v_O(+1)", "Sommerfeld_factor_at_300_K": 0.0015, "coefficient_at_300_K_cm³_per_s": 3e-16, "cross_section_cm²": {"150 K": "under 1e-24", "450 K": 2e-22}, "its_activation_energy_near_300_K_eV": 0.13}}, "agreement_between_methods": {"the_level_lies": {"in the gap's upper half": "HSE06, DD-r²SCAN, HISS and r²SCAN"}, "the_lower_barrier_on_the_curves_is": {"neither, within 0.05 eV or both too high": "HSE06", "the electron's": "DD-r²SCAN and HISS", "the hole's": "r²SCAN"}, "the_electron's_capture_is": {"not inverted": "HSE06, DD-r²SCAN, HISS and r²SCAN"}, "the_hole's_capture_is": {"inverted": "HSE06, DD-r²SCAN and HISS", "not inverted": "r²SCAN"}, "range_of_λ_among_the_hybrids_as_percent_of_its_mean": 10}, "atoms_in_HSE06": {"orbital_that_takes_the_carrier": "By Löwdin's projections at x = 0.5 and one k-point, which can make like atoms differ, it has 15% on Zn2 (mostly s), 15% on Zn1 (mostly s), 15% on Zn3 (mostly s) and 9% on Mg1 (mostly s), and 11% on the half of the atoms that is furthest from the defect.", "bonds_and_near_distances_that_change_most_Å_from_+2_to_+1": ["Zn3–Mg1 4.251 → 3.575", "Zn2–Mg1 4.231 → 3.568", "Zn1–Mg1 4.231 → 3.569", "O4–Mg1 2.188 → 2.802", "Zn4–Mg1 2.743 → 2.999", "Zn6–Mg1 2.744 → 2.999", "Zn5–Mg1 2.744 → 2.998", "O4–Zn7 2.101 → 2.021", "O5–Zn2 1.881 → 1.930"], "shortest_distances_between_a_vacancy's_neighbours_Å": ["Zn–Zn 3.98 → 3.38 (3.24 in the perfect crystal)", "Zn–Zn 4.00 → 3.39 (3.24 in the perfect crystal)", "Zn–Zn 4.00 → 3.39 (3.24 in the perfect crystal)", "Zn–Mg 4.23 → 3.57 (3.21 in the perfect crystal)", "Zn–Mg 4.23 → 3.57 (3.21 in the perfect crystal)", "Zn–Mg 4.25 → 3.58 (3.21 in the perfect crystal)"], "columns": "atom | place at x = 0, in Å from the defect's middle | move to x = 1, in Å | moments at x = 0 and 1, in μB | Bader charges likewise", "nearest_atoms": ["Mg1 | 0.00 0.00 -1.39 | 0.00 0.00 0.47 | 0.00 0.10 | 1.73 1.71", "O1 | 1.65 -0.95 -1.24 | -0.02 0.01 0.03 | 0.00 0.01 | -1.41 -1.42", "O2 | -1.65 -0.95 -1.24 | 0.02 0.01 0.03 | 0.00 0.01 | -1.41 -1.42", "O3 | 0.00 1.91 -1.24 | 0.00 -0.02 0.03 | 0.00 0.01 | -1.41 -1.42", "O4 | 0.00 0.00 -3.58 | 0.00 0.00 -0.14 | 0.00 0.00 | -1.37 -1.33", "Zn1 | 1.99 -1.16 2.16 | -0.30 0.18 -0.09 | 0.00 0.17 | 1.25 1.06", "Zn2 | -1.99 -1.16 2.16 | 0.30 0.18 -0.09 | 0.00 0.17 | 1.25 1.06", "Zn3 | 0.00 2.31 2.17 | 0.00 -0.36 -0.10 | 0.00 0.17 | 1.25 1.06", "Zn4 | 0.00 2.01 -3.26 | 0.00 -0.09 0.04 | 0.00 0.00 | 1.29 1.30", "Zn5 | 1.74 -1.00 -3.26 | -0.08 0.04 0.04 | 0.00 0.00 | 1.29 1.30", "Zn6 | -1.74 -1.00 -3.26 | 0.08 0.04 0.04 | 0.00 0.00 | 1.29 1.30", "O5 | -1.62 -2.83 1.37 | 0.01 0.04 0.02 | 0.00 0.02 | -1.29 -1.30", "Zn7 | 0.00 0.00 -5.68 | 0.00 0.00 -0.06 | 0.00 0.00 | 1.31 1.31"]}, "curves_in_HSE06": {"columns": "x | Q in u½Å | the cell's energy in eV above its own minimum, of Mg_Zn–v_O(+2) | of Mg_Zn–v_O(+1). Brackets mark a point that the curve leaves out, as one charge's electrons are changing their state there or before it, and a dash one that wasn't obtained.", "points": ["-0.98 | -5.97 | 2.694 | (3.259)", "-0.80 | -4.85 | 1.479 | (2.054)", "-0.59 | -3.56 | 0.666 | (1.247)", "-0.34 | -2.06 | 0.187 | (0.760)", "0.00 | 0.00 | 0.000 | (0.495)", "0.25 | 1.52 | 0.079 | (0.372)", "0.50 | 3.04 | 0.298 | 0.212", "0.75 | 4.55 | 0.650 | 0.063", "1.00 | 6.07 | 1.136 | 0.000", "1.39 | 8.43 | 2.165 | 0.203", "1.65 | 10.04 | 3.037 | 0.625", "1.95 | 11.82 | (4.098) | 1.415", "2.25 | 13.66 | – | 2.538"]}, "host_crystal": {"primitive_cell_Å": ["3.2354 0.0000 0.0000", "-1.6177 2.8020 0.0000", "0.0000 0.0000 5.2115"], "supercell_matrix": [[2, 4, -1], [1, -3, -1], [-4, -3, -1]], "nearest_image_Å": 12.4, "means_over_directions_in_r²SCAN": {"optical_permittivity": 4.36, "static_permittivity": 9.08, "mean_longitudinal_optical_phonon_meV": 70}, "masses_of_one_band_and_valley_in_HSE06": {"electron": {"density_of_states": 0.25, "harmonic_mean": 0.25}, "hole": {"density_of_states": 1.7, "harmonic_mean": 0.7}}}, "notes_on_the_results": {"notes_with_values_in_HSE06_unless_they_name_another_method": ["Mg_Zn–v_O(+1) is never the lowest charge (a negative U), by at least 0.28 eV: +2 and 0 are equal at 1.77 eV from the valence band's edge.", "In the search for starts this pair at +2 and +1 lay above its separated parts at every Fermi level, so there it isn't bound, and would last only while they can't move.", "In DD-r²SCAN an atom ended over 0.25 Å from its start, so the values are for another structure than HSE06's."]}, "run_times": ["HSE06 relaxation and search for lower electronic states in our DFT code, 3 runs (139 atoms): 20 to 37 s each on one H100.", "HSE06 in our DFT code: both charges' relaxations, the points of both curves, and the searches for lower electronic states (139 atoms): 158 s on one H100.", "HSE06 relaxation of the perfect supercell, and band edges in the primitive cell, in our DFT code (140 atoms): 13 s on one H200.", "HSE06 electron–phonon couplings with the band edges in our DFT code (139 atoms): 75 s on one H100.", "DD-r²SCAN in our DFT code: both charges' relaxations, the points of both curves, and the searches for lower electronic states (139 atoms): 182 s on one H100.", "DD-r²SCAN relaxation of the perfect supercell, and band edges in the primitive cell, in our DFT code (140 atoms): 17 s on one H200.", "HISS in our DFT code: both charges' relaxations, the points of both curves, and the searches for lower electronic states (139 atoms): 189 s on one H100.", "HISS relaxation of the perfect supercell, and band edges in the primitive cell, in our DFT code (140 atoms): 26 s on one H200.", "r²SCAN in our DFT code: both charges' relaxations, the points of both curves, and the searches for lower electronic states (139 atoms): 664 s on 32 vCPUs (AMD EPYC 9755).", "r²SCAN relaxation of the perfect supercell, and band edges in the primitive cell, in our DFT code (140 atoms): 12 s on 32 vCPUs (AMD EPYC)."]}